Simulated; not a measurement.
{"series": "Crystals of M(C6H9N2O)2O2 (C6H9N2O is CC(C)([O-])n1cccn1)", "what_changes": "the metal M, or the crystal's form", "about": "These values are gathered from the members' own records, and the series may have further members that aren't given here. A pair of members is compared in the methods that have both. The methods disagree on it if two put it in opposite orders, each by more than any stated margin, and it's otherwise too close to tell if one is within that margin. Signs are counted likewise. A percentage is null where the mean size is within the margin. Agreement between methods doesn't show that they're right.", "quantities": [{"quantity": "the static energy of sublimation, in kJ/mol", "methods_and_checks": ["Plane-wave PAW DFT in VASP 6.6.1, at 520 eV, without spin–orbit coupling. rev-vdW-DF2 relaxed the crystal, with its cell and in its starting symmetry unless a mode at Γ proved clearly unstable, and the free molecule. r²SCAN-D4, r²SCAN+rVV10 and, in all but the dearest crystals, PBE0-D4 are single points on those structures. The compound is taken to stay this crystal and to evaporate whole: melting, other crystal forms, the loss of a ligand and decomposition weren't calculated, so a value doesn't show that it can be sublimed. In a check against measurements, rev-vdW-DF2 met our marks for enthalpies and temperatures, but missed our mark for changes between like compounds. They're mostly halides, carbonyls, cyclopentadienyls and β-diketonates, with no amide or alkoxide. Some vibrations, single points and gases' shapes were redone after its first scores. On 69 measured crystals the enthalpy's mean error was 13% in rev-vdW-DF2, 13% in r²SCAN-D4, 19% in r²SCAN+rVV10 and 11% in PBE0-D4, with biases of +8%, +3%, +17% and +3%. Part of that is the measurements', as two of one compound differ by 13% on average, in the 39 that have several. In rev-vdW-DF2 the change between 92 like pairs was off by 14 kJ/mol (81% of its mean size), with the right sign in 40 of the 53 changes of 10 kJ/mol or more. On 29, the kelvins at which a measured pressure is reached were off by 8%, 12%, 8% and 12%, in that order of methods, and the pressures by a mean 1.0, 1.6, 1.0 and 1.7 powers of ten. For the 16 metal-organics, hypothetical packings included, log10 of the calculated pressure over the measured one averaged +1.2, +1.9, +0.1 and +2.4, and 9 M(acac)3's entropies of sublimation were 12 to 20% too high, which r²SCAN+rVV10's high enthalpies offset. Hypothetical packings were off by 24% in 25 enthalpies and 15% in 6 temperatures, in rev-vdW-DF2. The worst temperature, ZrBr4's, was off by -44%."], "members": [{"member": "Mo(C6H9N2O)2O2 in Cc, COD 2007167", "rev-vdW-DF2": 154.2, "r²SCAN-D4": 147.6, "r²SCAN+rVV10": 162.9, "PBE0-D4": 145.5}, {"member": "W(C6H9N2O)2O2 in Cc, hypothetical, packed as its analogue in COD 2007167", "rev-vdW-DF2": 164.2, "r²SCAN-D4": 158.3, "r²SCAN+rVV10": 173.5, "PBE0-D4": 158.7}], "agreement": {"margin": 2.0, "all methods": {"on_each_member's_sign": {"agree": 2, "disagree": 0}, "on_each_pair's_order": {"agree": 1, "disagree": 0}}, "r²SCAN-D4 against rev-vdW-DF2": {"on_each_member's_sign": {"agree": 2, "disagree": 0}, "on_each_pair's_order": {"agree": 1, "disagree": 0}, "mean_difference": -6.25, "mean_absolute_difference_as_percent_of_the_mean_size": 3.9, "mean_absolute_difference_in_changes_between_members_as_percent_of_their_mean_size": 7.0}, "r²SCAN+rVV10 against rev-vdW-DF2": {"on_each_member's_sign": {"agree": 2, "disagree": 0}, "on_each_pair's_order": {"agree": 1, "disagree": 0}, "mean_difference": 9.0, "mean_absolute_difference_as_percent_of_the_mean_size": 5.7, "mean_absolute_difference_in_changes_between_members_as_percent_of_their_mean_size": 6.0}, "PBE0-D4 against rev-vdW-DF2": {"on_each_member's_sign": {"agree": 2, "disagree": 0}, "on_each_pair's_order": {"agree": 1, "disagree": 0}, "mean_difference": -7.1, "mean_absolute_difference_as_percent_of_the_mean_size": 4.5, "mean_absolute_difference_in_changes_between_members_as_percent_of_their_mean_size": 32.0}}}]}